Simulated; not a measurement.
{"fragment": "Ni(CO)", "formula": "NiCO", "face": "NiAl(100)", "about": "Part of a network of reactions for the thermal atomic layer deposition of NiAl on itself. The slab was cut from the crystal at rev-vdW-DF2's lattice (a = 2.881 Å), and is 8.6 Å thick, with its lowest 57% of atoms held and Al outermost. In rev-vdW-DF2 its surface energy is 26% above that of the lowest face that was tried, (110), at chemical potentials midway between those of the film's equilibria with its two neighbouring solids. In rev-vdW-DF2's tests of this slab with Cl, CO and an adatom, a finer k-mesh than the energies' moved an energy of adsorption by up to 0.02 eV (1.4%), a wider cell (where the site was the same) by 0.007 eV (0.4%), and more held layers by 0.03 eV (1.9%), where the percentages are of those energies' mean size.", "method": "Plane-wave PAW DFT. rev-vdW-DF2 made the structures and vibrations, from starts that learned potentials proposed, and r²SCAN+rVV10, optB88-vdW and RPBE are single points on those structures. optB88-vdW is close kin to rev-vdW-DF2, so their agreement shows little, and RPBE has no dispersion, so it binds large fragments too weakly. A star marks what is adsorbed. Each fragment is alone in its cell on a clean face, where a film that grows is crowded and rough. Energies are electronic, with no zero-point energy unless they say so. The slab is Al48Ni36, with its lowest 48 atoms held, in a cell of 1.00 nm² by 25 Å, with a dipole correction. Its k-mesh is 2×2 shifted for structures and 3×3 shifted for energies, which are extrapolated from a Gaussian smearing of 0.2 eV. Each energy had a search for lower electronic states. rev-vdW-DF2's also tested for a magnet, and the other methods have spin only where it found one. Free molecules and solids were relaxed in rev-vdW-DF2 too, in cells and meshes of their own, and each method has one cutoff for them and the slab. Atoms count as bonded within 1.22 times the sum of their covalent radii plus 0.1 Å, and hollows of different stacking aren't told apart. Wavenumbers are with the slab held still, so by the reduced mass the stretch of a bond to one of its atoms is too low, by up to about half where that atom is much the lighter.", "search": "The learned potential PET-MAD relaxed 112 starts, which were made by docking it at random sites. It then tried 64 changes to the lowest. Another learned potential relaxed 144 more starts. DFT relaxed 2 of the proposed structures.", "known_errors": ["Against 9 binding energies of H, O and small molecules on Ru, Rh and Ir, derived from measurements, the mean absolute error was 0.33 eV (29% of the mean size) in rev-vdW-DF2, 0.49 (43%) in r²SCAN+rVV10, 0.33 (29%) in optB88-vdW and 0.29 (25%) in RPBE. In rev-vdW-DF2, all of them were too strong. RPBE's error is mostly that of NH₃ and two alkanes, which it binds too weakly or not at all. In rev-vdW-DF2, 7 differences between them of over 0.2 eV (0.61 on average) were 25% off, and 100% had the right sign. So rev-vdW-DF2 missed our pass mark (0.2 eV and 25%, with differences under 50% off and 85% right in sign). Trends between faces are barely tested. No measured case had a halogen, a precursor or a large ligand, or was on Mo or a compound.", "In all 26 whole reactions that were checked against tabulated enthalpies (of metal halides, carbonyls and RuO₄), all four methods put the way from the gaseous precursor to the film too far uphill, by a mean 1.6 to 1.9 eV a molecule (47% to 57% of the mean size). Their spread doesn't show this error, and how it's shared among the steps is unknown.", "A random 75 early fragments were searched again, about three times as hard and from another seed. In rev-vdW-DF2 that found a state over 0.1 eV lower (3% of a mean formation energy) in 6 of them, by at most 0.8 eV. The larger ones among them had had about 50 to 65 starts on PET-MAD, where later ones have 112."], "first_starts_that_became_something_else_on_PET-MAD": {"Ni* + CO*": 3}, "formation_energy_eV": {"reaction": "Ni(solid) + CH4(g) + H2O(g) → Ni(CO)* + 3 H2(g)", "rev-vdW-DF2": 0.49, "r²SCAN+rVV10": 0.81, "optB88-vdW": 0.34, "RPBE": 0.65, "range": "0.47 eV, 82% of their mean size (0.47 eV without RPBE)", "signs": "agree"}, "in_rev-vdW-DF2": {"bonded": "Ni to 4 Al and 1 Ni", "bonds_to_the_slab_Å": {"Ni1–Al(s)": [2.33, 2.33, 2.33, 2.33], "Ni1–Ni(s)": [2.57]}, "own_bonds_Å": {"Ni1–C2": 1.75, "C2–O3": 1.16}, "bader_charge_e": -1.92, "bader_charges_e": {"Ni1": -1.68, "C2": 0.87, "O3": -1.11}, "work_function_eV": {"clean": 4.22, "with_it": 4.83}, "d_band_centre_of_the_bonded_atoms_when_clean_eV": -1.98, "largest_move_of_a_slab_atom_Å": 0.1, "wavenumbers_cm-1": "24 29 153 203 204 380 383 528 1990", "structure_Å": "Ni1 0.00 0.00 1.18; C2 0.04 0.04 2.93; O3 0.06 0.06 4.08; Ni(s) 0.00 0.00 -1.40; Al(s) -2.03 -0.41 0.09; Al(s) -0.41 2.02 0.09; Al(s) 2.02 0.40 0.09; Al(s) 0.39 -2.03 0.09"}, "run_times": ["a search for a fragment's poses with the learned potential PET-MAD (87 atoms): 438 s on 16 vCPUs (AMD EPYC).", "relaxations with a learned potential, and not DFT (87 atoms): 9 s on one shared H100.", "rev-vdW-DF2 relaxation of a slab, 3 runs (84 to 87 atoms): 53 to 185 s each on 16 vCPUs (AMD EPYC, Intel Xeon).", "rev-vdW-DF2 single point on a slab, with a search for lower electronic states, 3 runs (84 to 87 atoms): 25 to 516 s each on 16 vCPUs (AMD EPYC, Intel Xeon).", "r²SCAN+rVV10 single point on a slab, with a search for lower electronic states, 2 runs (84 to 87 atoms): 104 to 214 s each on 16 vCPUs (AMD EPYC, Intel Xeon).", "optB88-vdW single point on a slab, with a search for lower electronic states, 2 runs (84 to 87 atoms): 37 to 40 s each on 16 vCPUs (AMD EPYC).", "RPBE single point on a slab, with a search for lower electronic states, 2 runs (84 to 87 atoms): 31 to 58 s each on 16 vCPUs (Intel Xeon).", "rev-vdW-DF2 force constants of an adsorbate by finite differences in the DFT code (87 atoms): 581 s on 16 vCPUs (Intel Xeon)."]}